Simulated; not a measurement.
{"formula": "CaGdAlO4", "space_group": "I4mm", "property": "band gap", "method": {"name": "HSE06, without phonons or spin–orbit coupling", "program": "dft", "known_error": "In our tests on crystals other than halides to which it gave 4 to 6 eV, HSE06 missed 14 measured band gaps by 0.4 eV on average, nearly always too narrow, and 28 edges of absorption by as much, either way."}, "notes": ["Whether the gap is direct is judged in the zone of the magnetic cell, which is twice as large as the crystal's primitive cell and folds its bands.", "HSE06 with spin–orbit coupling isn't set up here for magnets.", "The remaining notes are on the crystal's structure and ground state.", "r²SCAN can choose the wrong magnetic order, or give one to a crystal that really has none."], "structure": {"cell": {"a": 3.654, "c": 11.917}, "sites": [["Ca", "2a", 0, 0, 0], ["Gd", "2a", 0, 0, 0.2848], ["Al", "2a", 0, 0, 0.6364], ["O", "2a", 0, 0, 0.4748], ["O", "2a", 0, 0, 0.8104], ["O", "4b", 0, 0.5, 0.1471]], "relaxed_in": "r²SCAN", "starting_structure": "a calculated one from the Materials Project"}, "values": {"band_gap_eV": 4.98, "gap_type": "direct", "least_direct_gap_eV": 4.98, "band_gap_with_spin_orbit_eV": null}, "measured": ["Measured on CaGdAlO4 (I4/mmm): band gap 4.5 eV (single crystal)."], "ground_state": {"method": "r²SCAN", "program": "dft", "energy_above_hull_meV_per_atom": 5, "band_gap_eV": 3.83, "magnetic_order": "antiferromagnetic"}, "run_times": {"this_property": ["HSE06 single point with band energies (14 atoms, 36 k-points, bands at 4 k-points, spin-polarised): 28 s on 16 vCPUs (AMD EPYC)."]}}